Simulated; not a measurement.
{"formula": "Mo5Ge3", "space_group": "P6_3/mcm", "property": "cell", "units": {"volume": "Å³ per atom", "a": "Å", "c": "Å"}, "notes": ["A calculated cell leaves out zero-point and thermal expansion, unless its method names them.", "The starting structure is a calculated one from the Materials Project, with 16 atoms in the primitive cell.", "Each ground state has the lowest of a few collinear magnetic orders, which needn't be the real crystal's.", "A method without structure_from relaxed the crystal itself. Its time sums all of its runs on this crystal, with any search of magnetic orders. A method with structure_from starts from that ground state, whose runs its time leaves out, and so does one with relaxed_again_from, which then relaxes the crystal by its own method. Runs on elements and free atoms, which many crystals share, are mostly left out too. Machines differ, so like runs' times can differ severalfold. K-points are counted before symmetry."], "calculated": {"learned potentials": [{"method": "MACE-MPA-0 (a learned potential that was trained on PBE), at its own relaxed structure and not DFT's", "program": "UPET 0.3.1; MACE 0.3.16; ASE 3.30", "calculation": "a look by learned potentials", "values": {"volume": 15.12}, "vCPU_hours": 0.2, "longest_run": "The learned potentials MACE-MPA-0, PET-MAD, PET-OMat and PET-OMATPES, relaxation in each (16 atoms): 30 s on 4 vCPUs (AMD EPYC)", "time_is_shared_with": ["PET-OMATPES", "PET-OMat"]}, {"method": "PET-OMat (a learned potential that was trained on PBE), at its own relaxed structure and not DFT's", "program": "UPET 0.3.1; MACE 0.3.16; ASE 3.30", "calculation": "a look by learned potentials", "values": {"volume": 15.45}, "vCPU_hours": 0.2, "longest_run": "The learned potentials MACE-MPA-0, PET-MAD, PET-OMat and PET-OMATPES, relaxation in each (16 atoms): 30 s on 4 vCPUs (AMD EPYC)", "time_is_shared_with": ["PET-OMATPES", "MACE-MPA-0"]}, {"method": "PET-OMATPES (a learned potential that was trained on r²SCAN), at its own relaxed structure and not DFT's", "program": "UPET 0.3.1; MACE 0.3.16; ASE 3.30", "calculation": "a look by learned potentials", "values": {"volume": 15.21}, "vCPU_hours": 0.2, "longest_run": "The learned potentials MACE-MPA-0, PET-MAD, PET-OMat and PET-OMATPES, relaxation in each (16 atoms): 30 s on 4 vCPUs (AMD EPYC)", "time_is_shared_with": ["PET-OMat", "MACE-MPA-0"]}], "the local density approximation": [{"method": "LDA", "program": "our DFT code", "values": {"volume": 14.7, "a": 7.329, "c": 5.055}, "magnetic_order": "none", "vCPU_hours": 0.36, "longest_run": "Our DFT code, LDA single point (16 atoms, 175 k-points, spin-polarised, light settings): 31 s on 4 vCPUs (Intel Xeon)"}], "GGAs": [{"method": "AM05", "program": "VASP 6.6.1", "values": {"volume": 14.9, "a": 7.366, "c": 5.075}, "magnetic_order": "none"}, {"method": "BLYP", "program": "our DFT code", "values": {"volume": 16.21, "a": 7.563, "c": 5.236}, "magnetic_order": "none", "vCPU_hours": 0.69, "longest_run": "Our DFT code, BLYP single point (16 atoms, 175 k-points, spin-polarised, light settings): 33 s on 4 vCPUs (AMD EPYC)"}, {"method": "PBE", "program": "VASP 6.6.1", "values": {"volume": 15.47, "a": 7.455, "c": 5.143}, "magnetic_order": "none"}, {"method": "PBE", "program": "our DFT code", "values": {"volume": 15.46, "a": 7.452, "c": 5.143}, "magnetic_order": "none", "vCPU_hours": 0.79, "longest_run": "Our DFT code, PBE single point (16 atoms, 175 k-points, spin-polarised, light settings): 45 s on 4 vCPUs (Intel Xeon)"}, {"method": "PBEsol", "program": "our DFT code", "values": {"volume": 14.98, "a": 7.376, "c": 5.086}, "magnetic_order": "none", "vCPU_hours": 0.49, "longest_run": "Our DFT code, PBEsol single point (16 atoms, 175 k-points, spin-polarised, light settings): 37 s on 4 vCPUs (Intel Xeon)"}, {"method": "PBEsol", "program": "VASP 6.6.1", "values": {"volume": 14.99, "a": 7.378, "c": 5.086}, "magnetic_order": "none"}, {"method": "revPBE", "program": "our DFT code", "values": {"volume": 15.63, "a": 7.479, "c": 5.162}, "magnetic_order": "none", "vCPU_hours": 0.74, "longest_run": "Our DFT code, revPBE single point (16 atoms, 175 k-points, spin-polarised, light settings): 47 s on 4 vCPUs (Intel Xeon)"}, {"method": "RPBE", "program": "our DFT code", "values": {"volume": 15.7, "a": 7.49, "c": 5.169}, "magnetic_order": "none", "vCPU_hours": 0.8, "longest_run": "Our DFT code, RPBE single point (16 atoms, 175 k-points, spin-polarised, light settings): 42 s on 4 vCPUs (Intel Xeon)"}], "GGAs with dispersion forces": [{"method": "BEEF-vdW", "program": "VASP 6.6.1", "values": {"volume": 15.53, "a": 7.465, "c": 5.147}, "magnetic_order": "none"}, {"method": "optB86b-vdW", "program": "VASP 6.6.1", "values": {"volume": 15.22, "a": 7.415, "c": 5.115}, "magnetic_order": "none"}, {"method": "optB88-vdW", "program": "VASP 6.6.1", "values": {"volume": 15.49, "a": 7.456, "c": 5.149}, "magnetic_order": "none"}, {"method": "PBE+D3", "program": "our DFT code", "values": {"volume": 15.0, "a": 7.38, "c": 5.087}, "magnetic_order": "none", "vCPU_hours": 0.74, "longest_run": "Our DFT code, PBE+D3 single point (16 atoms, 175 k-points, spin-polarised, light settings): 37 s on 4 vCPUs (Intel Xeon)"}, {"method": "rev-vdW-DF2", "program": "VASP 6.6.1", "values": {"volume": 15.26, "a": 7.421, "c": 5.12}, "magnetic_order": "none"}, {"method": "revPBE+D3", "program": "our DFT code", "values": {"volume": 14.75, "a": 7.343, "c": 5.056}, "magnetic_order": "none", "vCPU_hours": 0.82, "longest_run": "Our DFT code, revPBE+D3 single point (16 atoms, 175 k-points, spin-polarised, light settings): 45 s on 4 vCPUs (Intel Xeon)"}, {"method": "rVV10", "program": "VASP 6.6.1", "values": {"volume": 15.81, "a": 7.503, "c": 5.187}, "magnetic_order": "none"}, {"method": "vdW-DF-cx", "program": "VASP 6.6.1", "values": {"volume": 15.05, "a": 7.388, "c": 5.095}, "magnetic_order": "none"}, {"method": "vdW-DF2", "program": "VASP 6.6.1", "values": {"volume": 16.6, "a": 7.622, "c": 5.28}, "magnetic_order": "none"}, {"method": "vdW-DF3-opt2", "program": "VASP 6.6.1", "values": {"volume": 15.22, "a": 7.414, "c": 5.115}, "magnetic_order": "none"}], "meta-GGAs": [{"method": "LAK", "program": "VASP 6.6.1", "values": {"volume": 15.8, "a": 7.52, "c": 5.164}, "magnetic_order": "ferromagnetic"}, {"method": "MS2", "program": "VASP 6.6.1", "values": {"volume": 14.99, "a": 7.374, "c": 5.094}, "magnetic_order": "none"}, {"method": "OFR2", "program": "VASP 6.6.1", "values": {"volume": 15.03, "a": 7.384, "c": 5.092}, "magnetic_order": "none"}, {"method": "revTPSS", "program": "VASP 6.6.1", "values": {"volume": 15.02, "a": 7.381, "c": 5.092}, "magnetic_order": "none"}, {"method": "r²SCAN", "program": "our DFT code", "values": {"volume": 15.22, "a": 7.419, "c": 5.108}, "magnetic_order": "ferromagnetic, undecided", "vCPU_hours": 2.2, "longest_run": "Our DFT code, r²SCAN single point (16 atoms, 175 k-points, spin-polarised, light settings): 1.8 min on 4 vCPUs (Intel Xeon)"}, {"method": "r²SCAN", "program": "VASP 6.6.1", "values": {"volume": 15.24, "a": 7.419, "c": 5.114}, "magnetic_order": "ferromagnetic, undecided"}, {"method": "r²SCAN", "program": "ABINIT 10.8.3", "values": {"volume": 15.29, "a": 7.427, "c": 5.122}, "magnetic_order": "ferromagnetic, undecided"}, {"method": "r²SCAN+D3", "program": "our DFT code", "values": {"volume": 15.01, "a": 7.383, "c": 5.088}, "magnetic_order": "ferromagnetic, undecided", "vCPU_hours": 2.9, "longest_run": "Our DFT code, r²SCAN+D3 single point (16 atoms, 175 k-points, spin-polarised, light settings): 1.9 min on 16 vCPUs (Intel Xeon)"}, {"method": "r²SCAN+D4", "program": "our DFT code", "values": {"volume": 15.11, "a": 7.398, "c": 5.099}, "magnetic_order": "antiferromagnetic, undecided", "vCPU_hours": 3.1, "longest_run": "Our DFT code, r²SCAN+D4 single point (16 atoms, 175 k-points, spin-polarised, light settings): 1.9 min on 4 vCPUs (Intel Xeon)"}, {"method": "r²SCAN+rVV10", "program": "our DFT code", "values": {"volume": 15.1, "a": 7.397, "c": 5.099}, "magnetic_order": "antiferromagnetic, undecided", "vCPU_hours": 3.2, "longest_run": "Our DFT code, r²SCAN+rVV10 single point with band energies (32 atoms, 240 k-points, bands at 110 k-points, spin-polarised): 3.8 min on 16 vCPUs (Intel Xeon)"}, {"method": "r²SCAN-L", "program": "VASP 6.6.1", "values": {"volume": 15.34, "a": 7.434, "c": 5.13}, "magnetic_order": "none"}, {"method": "SCAN", "program": "VASP 6.6.1", "values": {"volume": 15.02, "a": 7.377, "c": 5.099}, "magnetic_order": "ferromagnetic, undecided"}], "hybrid functionals": [{"method": "B3LYP", "program": "our DFT code", "values": {"volume": 15.67, "a": 7.505, "c": 5.141}, "magnetic_order": "antiferromagnetic", "vCPU_hours": 106, "longest_run": "Our DFT code, B3LYP relaxation (32 atoms, 18 k-points, spin-polarised, 7 steps): 2.6 h on 32 vCPUs (Intel Xeon)"}, {"method": "HSE06", "program": "our DFT code", "values": {"volume": 15.07, "a": 7.4, "c": 5.084}, "magnetic_order": "ferromagnetic, undecided", "vCPU_hours": 34, "longest_run": "Our DFT code, HSE06 relaxation (32 atoms, 18 k-points, spin-polarised, 6 steps): 32 min on 32 vCPUs (AMD EPYC)"}, {"method": "HSE06", "program": "VASP 6.6.1", "values": {"volume": 15.1, "a": 7.409, "c": 5.082}, "magnetic_order": "ferromagnetic"}, {"method": "HSE06+D3", "program": "our DFT code", "values": {"volume": 14.49, "a": 7.311, "c": 5.007}, "magnetic_order": "antiferromagnetic, undecided", "vCPU_hours": 95, "longest_run": "Our DFT code, HSE06+D3 relaxation (32 atoms, 18 k-points, spin-polarised, 7 steps): 1.8 h on 32 vCPUs (Intel Xeon)"}, {"method": "HSEsol", "program": "our DFT code", "values": {"volume": 14.77, "a": 7.351, "c": 5.049}, "magnetic_order": "ferromagnetic, undecided", "vCPU_hours": 46, "longest_run": "Our DFT code, HSEsol relaxation (32 atoms, 18 k-points, spin-polarised, 6 steps): 44 min on 32 vCPUs (Intel Xeon)"}, {"method": "PBE0", "program": "our DFT code", "values": {"volume": 15.05, "a": 7.41, "c": 5.066}, "magnetic_order": "antiferromagnetic", "vCPU_hours": 54, "longest_run": "Our DFT code, PBE0 relaxation (32 atoms, 18 k-points, spin-polarised, 6 steps): 52 min on 32 vCPUs (AMD EPYC)"}, {"method": "r²SCAN0", "program": "our DFT code", "values": {"volume": 14.96, "a": 7.395, "c": 5.054}, "magnetic_order": "antiferromagnetic, undecided", "vCPU_hours": 62, "longest_run": "Our DFT code, r²SCAN0 relaxation (32 atoms, 18 k-points, spin-polarised, 6 steps): 60 min on 32 vCPUs (Intel Xeon)"}, {"method": "r²SCANh", "program": "our DFT code", "values": {"volume": 15.11, "a": 7.407, "c": 5.088}, "magnetic_order": "antiferromagnetic, undecided", "vCPU_hours": 38, "longest_run": "Our DFT code, r²SCANh relaxation (32 atoms, 18 k-points, spin-polarised, 6 steps): 44 min on 32 vCPUs (Intel Xeon)"}]}, "without_a_value": [{"methods": ["PBE+U in our DFT code"], "why": "Our set-up doesn't run it: PBE+U's Hubbard U and elements' energies were fitted to oxides, and don't hold in an alloy."}]}